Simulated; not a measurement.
{"series": "Bi adatoms at steps of Os", "what_changes": "the step", "about": "These values are gathered from the members' own records, and the series may have further members that aren't given here. A pair of members is compared in the methods that have both. The methods disagree on it if two put it in opposite orders, each by more than any stated margin, and it's otherwise too close to tell if one is within that margin. Signs are counted likewise. A percentage is null where the mean size is within the margin. Agreement between methods doesn't show that they're right.", "quantities": [{"quantity": "barrier for hopping along the step's foot, in eV", "methods_and_checks": ["Plane-wave PAW in the DFT code. Sites and paths were searched on a learned potential that was corrected to each member's first method, and were converged in every semilocal one, while any hybrid's values are single points. The steps lie only four to six rows apart, and wider terraces weren't tried. That, the slab's thinness and its k-mesh can each move a small value by a large part of itself. A barrier for hopping is the highest saddle on the lowest route that was found from the adatom's lowest site to a copy of it, less that site's energy. Against 5 measured barriers along steps, r²SCAN+rVV10's median error is 35% (0.27 eV), and against 10 measured Ehrlich–Schwoebel barriers it is 0.15 eV (120% of their mean size), with 0.68 eV the worst. PBEsol's are 39% and 136%, and RPBE's 30% and 98%. Always guessing the median measured value would err by 18% and 0.05 eV (44%), so both miss our marks. It was noticed afterwards that one measured descent probably counts from a trap at the step's brink. Counted so, r²SCAN+rVV10's median error falls to 0.10 eV (85%), which still misses. Real steps have kinks, at which descent can be easier."], "members": [{"member": "a B step (with a triangular microfacet) of Os(0001)", "r²SCAN+rVV10": 0.537, "PBEsol": 0.547, "RPBE": 0.464}, {"member": "an A step (with a square microfacet) of Os(0001)", "r²SCAN+rVV10": 0.588, "PBEsol": 0.575, "RPBE": 0.529}], "agreement": {"margin": 0.02, "all methods": {"on_each_member's_sign": {"agree": 2, "disagree": 0}, "on_each_pair's_order": {"agree": 1, "disagree": 0}}, "PBEsol against r²SCAN+rVV10": {"on_each_member's_sign": {"agree": 2, "disagree": 0}, "on_each_pair's_order": {"agree": 1, "disagree": 0}, "mean_difference": -0.0015, "mean_absolute_difference_as_percent_of_the_mean_size": 2.0, "mean_absolute_difference_in_changes_between_members_as_percent_of_their_mean_size": 45.1}, "RPBE against r²SCAN+rVV10": {"on_each_member's_sign": {"agree": 2, "disagree": 0}, "on_each_pair's_order": {"agree": 1, "disagree": 0}, "mean_difference": -0.066, "mean_absolute_difference_as_percent_of_the_mean_size": 11.7, "mean_absolute_difference_in_changes_between_members_as_percent_of_their_mean_size": 27.5}}}, {"quantity": "Ehrlich–Schwoebel barrier, by a hop, in eV", "methods_and_checks": ["Plane-wave PAW in the DFT code. Sites and paths were searched on a learned potential that was corrected to each member's first method, and were converged in every semilocal one, while any hybrid's values are single points. The steps lie only four to six rows apart, and wider terraces weren't tried. That, the slab's thinness and its k-mesh can each move a small value by a large part of itself. An Ehrlich–Schwoebel barrier is the descent's saddle less that of the terrace's hop. Against 5 measured barriers along steps, r²SCAN+rVV10's median error is 35% (0.27 eV), and against 10 measured Ehrlich–Schwoebel barriers it is 0.15 eV (120% of their mean size), with 0.68 eV the worst. PBEsol's are 39% and 136%, and RPBE's 30% and 98%. Always guessing the median measured value would err by 18% and 0.05 eV (44%), so both miss our marks. It was noticed afterwards that one measured descent probably counts from a trap at the step's brink. Counted so, r²SCAN+rVV10's median error falls to 0.10 eV (85%), which still misses. Real steps have kinks, at which descent can be easier."], "members": [{"member": "a B step (with a triangular microfacet) of Os(0001)", "r²SCAN+rVV10": 0.271, "PBEsol": 0.293, "RPBE": 0.222}, {"member": "an A step (with a square microfacet) of Os(0001)", "r²SCAN+rVV10": -0.055, "PBEsol": -0.015, "RPBE": -0.115}], "agreement": {"margin": 0.02, "all methods": {"on_each_member's_sign": {"agree": 1, "disagree": 0, "too_close_to_tell": 1}, "on_each_pair's_order": {"agree": 1, "disagree": 0}}, "PBEsol against r²SCAN+rVV10": {"on_each_member's_sign": {"agree": 1, "disagree": 0, "too_close_to_tell": 1}, "on_each_pair's_order": {"agree": 1, "disagree": 0}, "mean_difference": 0.031, "mean_absolute_difference_as_percent_of_the_mean_size": 19.0, "mean_absolute_difference_in_changes_between_members_as_percent_of_their_mean_size": 5.5}, "RPBE against r²SCAN+rVV10": {"on_each_member's_sign": {"agree": 2, "disagree": 0}, "on_each_pair's_order": {"agree": 1, "disagree": 0}, "mean_difference": -0.0545, "mean_absolute_difference_as_percent_of_the_mean_size": 33.4, "mean_absolute_difference_in_changes_between_members_as_percent_of_their_mean_size": 3.4}}}, {"quantity": "energy at the step's foot, from the terrace, in eV", "methods_and_checks": ["Plane-wave PAW in the DFT code. Sites and paths were searched on a learned potential that was corrected to each member's first method, and were converged in every semilocal one, while any hybrid's values are single points. The steps lie only four to six rows apart, and wider terraces weren't tried. That, the slab's thinness and its k-mesh can each move a small value by a large part of itself. It is negative where the step's foot binds the adatom more strongly than the terrace does. It wasn't checked against measurements."], "members": [{"member": "a B step (with a triangular microfacet) of Os(0001)", "r²SCAN+rVV10": -0.478, "PBEsol": -0.545, "RPBE": -0.36}, {"member": "an A step (with a square microfacet) of Os(0001)", "r²SCAN+rVV10": -1.209, "PBEsol": -1.187, "RPBE": -1.014}], "agreement": {"margin": 0.02, "all methods": {"on_each_member's_sign": {"agree": 2, "disagree": 0}, "on_each_pair's_order": {"agree": 1, "disagree": 0}}, "PBEsol against r²SCAN+rVV10": {"on_each_member's_sign": {"agree": 2, "disagree": 0}, "on_each_pair's_order": {"agree": 1, "disagree": 0}, "mean_difference": -0.0225, "mean_absolute_difference_as_percent_of_the_mean_size": 5.3, "mean_absolute_difference_in_changes_between_members_as_percent_of_their_mean_size": 12.2}, "RPBE against r²SCAN+rVV10": {"on_each_member's_sign": {"agree": 2, "disagree": 0}, "on_each_pair's_order": {"agree": 1, "disagree": 0}, "mean_difference": 0.157, "mean_absolute_difference_as_percent_of_the_mean_size": 18.6, "mean_absolute_difference_in_changes_between_members_as_percent_of_their_mean_size": 10.5}}}, {"quantity": "adsorption energy at the step's foot, in eV", "methods_and_checks": ["Plane-wave PAW in the DFT code. Sites and paths were searched on a learned potential that was corrected to each member's first method, and were converged in every semilocal one, while any hybrid's values are single points. The steps lie only four to six rows apart, and wider terraces weren't tried. That, the slab's thinness and its k-mesh can each move a small value by a large part of itself. An adsorption energy is from the clean slab and the free atom, and is negative where the atom binds. Against 26 measured adsorption energies of metal atoms, nearly all on metals, r²SCAN+rVV10's median error is 26% (0.53 eV; always guessing the measured median gives 15%), and it binds too strongly in 21. That misses our mark of 10%."], "members": [{"member": "a B step (with a triangular microfacet) of Os(0001)", "r²SCAN+rVV10": -4.769, "PBEsol": -5.087, "RPBE": -3.959}, {"member": "an A step (with a square microfacet) of Os(0001)", "r²SCAN+rVV10": -5.378, "PBEsol": -5.62, "RPBE": -4.501}], "agreement": {"margin": 0.02, "all methods": {"on_each_member's_sign": {"agree": 2, "disagree": 0}, "on_each_pair's_order": {"agree": 1, "disagree": 0}}, "PBEsol against r²SCAN+rVV10": {"on_each_member's_sign": {"agree": 2, "disagree": 0}, "on_each_pair's_order": {"agree": 1, "disagree": 0}, "mean_difference": -0.28, "mean_absolute_difference_as_percent_of_the_mean_size": 5.5, "mean_absolute_difference_in_changes_between_members_as_percent_of_their_mean_size": 12.5}, "RPBE against r²SCAN+rVV10": {"on_each_member's_sign": {"agree": 2, "disagree": 0}, "on_each_pair's_order": {"agree": 1, "disagree": 0}, "mean_difference": 0.843, "mean_absolute_difference_as_percent_of_the_mean_size": 16.6, "mean_absolute_difference_in_changes_between_members_as_percent_of_their_mean_size": 11.0}}}]}